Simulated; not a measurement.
{"formula": "Y3BiO7", "space_group": "Cmcm", "property": "dielectric response", "method": {"name": "r²SCAN perturbation theory, at 0 K", "program": "dft", "known_error": "In our tests of r²SCAN on salts of Pb or Bi, without spin–orbit coupling, the static permittivity was typically 17% from the measured one and up to 68% (12 crystals), and no electronic permittivity under 10 was compared with a measurement."}, "notes": ["The indices and the reflectance, at normal incidence, hold well below the gap and above the vibrations, and the polarisability is by Clausius and Mossotti's relation. A single permittivity is a mean over directions, and the single index and the reflectance follow from the mean electronic permittivity. The principal indices are listed lowest first, and the birefringence is their spread.", "Tensors have x along a and y in the plane of a and b, and a Born tensor is that of the atom at its site's listed position, with a row for each direction of the field. An element's sites are numbered in the structure's order.", "The listed frequencies are harmonic, at Γ and transverse, with each degenerate set given once. Stability away from Γ wasn't calculated.", "The remaining notes are on the crystal's structure and ground state.", "The gap in r²SCAN is typically 20 to 30% too narrow, by our tests."], "caution": "Some of these results are doubtful; see the notes after them.", "values": {"static_permittivity": 21.4, "electronic_permittivity": 4.47, "ionic_permittivity": 17.0, "refractive_index": 2.11, "principal_refractive_indices": [2.088, 2.119, 2.134], "birefringence": 0.046, "reflectance_below_the_gap": 0.128, "electronic_polarisability_Å3_per_formula_unit": 19.5, "static_permittivity_tensor": [[25.1, 0, 0], [0, 17.8, 0], [0, 0, 21.4]], "electronic_permittivity_tensor": [[4.56, 0, 0], [0, 4.49, 0], [0, 0, 4.36]], "born_charges_e": [{"site": "Y1", "mean": 3.89, "tensor": [[3.98, 0, 0], [0, 3.48, 0.08], [0, 0.03, 4.22]]}, {"site": "Y2", "mean": 3.89, "tensor": [[3.7, -0.1, 0], [0.3, 4.25, 0], [0, 0, 3.72]]}, {"site": "Bi", "mean": 4.76, "tensor": [[4.78, 0, 0], [0, 4.59, -0.24], [0, -1.03, 4.92]]}, {"site": "O1", "mean": -2.69, "tensor": [[-2.89, 0, 0], [0, -2.71, 0], [0, 0, -2.48]]}, {"site": "O2", "mean": -2.27, "tensor": [[-1.68, 0, 0], [0, -2.1, 0], [0, 0, -3.04]]}, {"site": "O3", "mean": -2.59, "tensor": [[-2.85, 0, 0], [0, -2.41, 0], [0, 0, -2.5]]}, {"site": "O4", "mean": -2.22, "tensor": [[-2.18, 0.46, -0.09], [0.38, -2.34, 0.18], [-0.21, 0.26, -2.14]]}], "infrared_active_frequencies_cm-1": [82, 85, 103, 122, 128, 143, 150, 176, 188, 191, 194, 210, 234, 252, 283, 287, 298, 308, 309, 351, 357, 398, 424, 452, 467, 494, 541, 595, 627, 666], "permittivity_that_each_adds": [1.27, 3.48, 0.4, 0.31, 0.0, 0.33, 0.11, 0.11, 0.26, 1.12, 1.12, 0.41, 0.16, 3.01, 0.0, 1.4, 0.28, 0.12, 0.9, 0.4, 0.69, 0.3, 0.04, 0.1, 0.06, 0.16, 0.15, 0.16, 0.06, 0.04], "other_optical_frequencies_cm-1": [73, 102, 138, 145, 148, 154, 173, 203, 212, 215, 236, 252, 276, 301, 304, 314, 317, 329, 347, 354, 354, 380, 424, 443, 452, 466, 510, 579, 595, 598, 648, 663, 720], "highest_polar_longitudinal_frequency_cm-1": 693}, "structure": {"cell": {"a": 7.518, "b": 10.638, "c": 7.605}, "sites": [["Y", "4a", 0, 0, 0], ["Y", "8g", 0.2339, 0.2644, 0.25], ["Bi", "4b", 0, 0.5, 0], ["O", "4c", 0, 0.1372, 0.25], ["O", "4c", 0, 0.4169, 0.25], ["O", "4c", 0, 0.8689, 0.25], ["O", "16h", 0.2073, 0.3736, 0.53]], "relaxed_in": "r²SCAN", "starting_structure": "a calculated one from the Alexandria database"}, "ground_state": {"method": "r²SCAN", "program": "dft", "energy_above_hull_meV_per_atom": 11, "magnetic_order": "none"}, "notes_on_the_results": {"notes": ["The k-mesh may be coarse for the vibrations. It wasn't refined further, since a small error in their forces would change the static permittivity by under 4%.", "Of the 17.0 that the ions add to the mean permittivity, 3.48 comes from the vibration at 85 cm⁻¹ (kinetic energy 85% Y), 3.01 from that at 252 cm⁻¹ (82% O and 17% Y) and 1.40 from that at 287 cm⁻¹ (63% O and 33% Y). The lowest vibration that adds 0.1 or more is at 82 cm⁻¹ (79% Y and 17% Bi), and adds 1.27. The polar vibrations' mean frequency, weighted by what each adds and taken over inverse squares, is 135 cm⁻¹.", "The lowest optical vibration's kinetic energy is 90% Y, and the highest one's 99% O.", "The structure's symmetry forbids piezoelectricity.", "The remaining notes are on the crystal's structure and ground state.", "The crystal lies 11 meV per atom above another structure of this formula, one built by analogy with a form of Tb₃SbO₇, in space group P-1."]}, "run_times": {"this_property": ["r²SCAN DFPT Γ-point phonons, permittivity and Born charges with their ground state (22 atoms, 48 k-points, further k-points of its own for the field's response): 76 s on 16 vCPUs (AMD EPYC)."]}}